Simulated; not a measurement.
{"subject": "Diffusion of one Ru adatom on W(110) with Sb in a quarter of its top layer", "series": ["Adatoms on W(110) with Sb in a quarter of its top layer, in which the adatom changes", "Ru adatoms on W(110), with a solute in a quarter of its top layer, in which the solute changes"], "substrate": "The cell has W₆₀Sb₄ and one adatom, in 10.95 × 10.95 Å at 109°, and is 22.2 Å high. It was cut from the bcc crystal (a = 3.162 Å in r²SCAN+rVV10), with close-packed rows along x, and its lowest 32 atoms are held. The added element's arrangement is a chosen model, p(2×2), and wasn't compared with others, such as mixed, clustered or misfitted ones. The clean slab was relaxed in each semilocal method, also from one random shake, after which it distorted by up to 0.36 Å in r²SCAN+rVV10 (which lowers the cell by 0.14 eV). Each method keeps its own lowest structure, and the others' began from r²SCAN+rVV10's. No other reconstruction was tried, whatever the real face does.", "method": {"r²SCAN+rVV10": "Plane-wave PAW in the DFT code, with a cutoff of 450 eV (the middle of a smooth one), 3 × 3 k-points centred on Γ, Gaussian smearing of 0.15 eV extrapolated to zero, and a dipole correction. Spin is collinear, with a free moment. Each site and saddle is converged to 0.03 eV/Å on DFT's own forces, and each saddle's DFT curvature along its path is negative or nearly zero, unless a doubt says otherwise. Forces had an SCF tolerance of 1e-6 eV an atom, which is looser than the default. Each energy had the default, and the program's search for lower electronic states.", "PBEsol": "Converged in the same way at its own lattice constant (-0.2%), with a cutoff of 420 eV. Its points began at r²SCAN+rVV10's, and it had no search of its own for other sites or paths.", "RPBE": "Converged in the same way at its own lattice constant (+1.1%), with a cutoff of 420 eV. Its points began at r²SCAN+rVV10's, and it had no search of its own for other sites or paths.", "search": "The learned potential PET-MAD-S v1.6.0 and then PET-OMAD-S v1.0.0, corrected to this case's 107 r²SCAN+rVV10 points, proposed the structures. From 15 unlike places it found 7 sites and traced 17 paths between sites, and 5 exchanges with one surface atom, of which DFT followed the lowest if it came within about 0.6 eV of the hops. Every energy here is DFT's, but which sites a saddle joins, and the stability of each point in other directions, rest on that corrected potential.", "left_out": "The energies have no zero-point or thermal part, and no spin–orbit coupling. The cell is neutral, and the surface has no defects but those named."}, "known_errors": ["No measurement on a strained, capped, alloyed or partly covered metal was compared. Against 87 measured barriers on flat faces, mostly of metals, r²SCAN+rVV10's median error is 26% (0.08 eV), more often too high than too low, which misses our mark of 20%. Between cases that share an adatom or a substrate and differ by over 0.1 eV, it has the right order in 169 of 186 pairs, with a mean error of 47% of the mean difference. The measurements have errors too, and those of different laboratories sometimes differ severalfold. On the 67 that all three have, the median errors are 25% in r²SCAN+rVV10, 26% in PBEsol and 19% in RPBE.", "Against 26 measured adsorption energies of metal atoms, nearly all on metals, r²SCAN+rVV10's median error is 26% (0.53 eV; always guessing the measured median gives 15%), and it binds too strongly in 21. That misses our mark of 10%.", "A harder search from other starts, begun on another potential, was made for 24 random cases of this sort. It changed none of 31 barriers by over 0.03 eV, and 2 more had a value in only one of the searches. Rearranged structures are only met by chance, and it met one over 0.1 eV below the usual search's lowest in 1 of those cases. In one its lowest site was 1.6 eV (20%) higher.", "In 15 random cases on flat metals, two more layers with a finer k-mesh and more vacuum changed barriers by a mean of 0.01 eV (2% of their mean size) and at most 0.03 eV, and adsorption energies by a mean of 0.04 eV (1% or less of their mean size) and at most 0.14 eV. In 1 case the larger cell gave no barrier. In one more the two cells' lowest sites were unlike structures, 2.8 eV apart.", "In 11 random cases on flat metals, a wider cell changed barriers by a mean of 0.01 eV (3% of their mean size) and at most 0.07 eV, and adsorption energies by a mean of 0.04 eV (1% of their mean size) and at most 0.11 eV. In one more the two cells' lowest sites were unlike structures, 1.1 eV apart."], "meanings": "An adsorption energy is from the clean slab and the free atom, and is negative where the atom binds. A barrier for hopping is the highest saddle on the lowest route that was found from the adatom's lowest site to a copy of it, less that site's energy. A structure counts as rearranged, and not as a site, if an atom of the slab has left its place, or if the adatom lies over 2 Å below where it would touch the slab from above (by covalent radii). In an exchange the adatom takes a surface atom's place, and that atom becomes the adatom. Its barrier also counts from the lowest site.", "doubts": ["Some of these results are doubtful; see the notes after them."], "energies_eV": {"barrier for hopping, in the easiest direction": {"r²SCAN+rVV10": 1.355, "PBEsol": 1.287, "RPBE": 1.199}, "barrier for hopping, in any other direction": {"r²SCAN+rVV10": 1.379, "PBEsol": 1.394, "RPBE": 1.213}, "barrier for exchange with a surface atom": {"r²SCAN+rVV10": 0.138, "PBEsol": 0.136, "RPBE": 0.119}, "adsorption energy": {"r²SCAN+rVV10": -5.809, "PBEsol": -6.725, "RPBE": -5.344}, "energy after an exchange, from the adatom's lowest site": {"r²SCAN+rVV10": -1.967}, "adsorption energy in the rearranged structure": {"r²SCAN+rVV10": -8.178}}, "agreement_between_methods": ["The barrier for hopping spans 0.156 eV among these 3 methods, or 12% of their mean size.", "The adsorption energy spans 1.381 eV among these 3 methods, or 23% of their mean size.", "In RPBE the saddle that is given here for another direction is the lower one, so there it gives the easiest direction's barrier.", "Of the easiest hop and exchange, exchange is lower in r²SCAN+rVV10, PBEsol and RPBE.", "They agree on the sign of each energy that more than one of them gives."], "rates_per_second": {"about": "At 25, 100, 250 and 400 °C, for crossing one copy of that saddle from the site that its barrier counts from, by transition-state theory with no tunnelling or recrossing. Every method takes r²SCAN+rVV10's prefactors, which treat the adatom alone, on a held slab, as a quantum harmonic oscillator. The prefactors haven't been checked against measurements, and an error of 0.1 eV in a barrier changes a rate 49-fold at 25 °C and 5.6-fold at 400 °C.", "hopping, in the easiest direction": {"prefactor": "2.2e12, 2.2e12, 2.2e12, 2.2e12 (from vibrations of 2.6, 4.7 and 6.2 THz at the site, and 5.0 and 7.0 THz across the saddle)", "r²SCAN+rVV10": "2.8e-11, 1.1e-6, 2.0e-1, 1.6e2", "PBEsol": "3.9e-10, 9.2e-6, 8.9e-1, 5.1e2", "RPBE": "1.2e-8, 1.4e-4, 6.2e0, 2.3e3", "fastest_over_slowest": "4.3e2, 1.3e2, 32, 15"}, "hopping, in any other direction": {"prefactor": "2.7e12, 2.7e12, 2.7e12, 2.7e12 (from vibrations of 2.6, 4.7 and 6.2 THz at the site, and 4.2 and 6.9 THz across the saddle)", "r²SCAN+rVV10": "1.3e-11, 6.4e-7, 1.4e-1, 1.3e2", "PBEsol": "7.3e-12, 4.0e-7, 1.0e-1, 9.8e1", "RPBE": "8.4e-9, 1.1e-4, 5.5e0, 2.2e3", "fastest_over_slowest": "1.1e3, 2.8e2, 55, 23"}, "exchange with a surface atom": {"prefactor": "2.2e12, 2.2e12, 2.2e12, 2.2e12 (assumed to be that for hopping in the easiest direction, so these rates may be tenfold off or more)", "note": "The barrier is under 3 kT from 250 °C in RPBE, and from 400 °C in r²SCAN+rVV10 and PBEsol. The motion is then no longer by separate hops, and the rate is only a scale.", "r²SCAN+rVV10": "1.0e10, 3.0e10, 1.0e11, 2.1e11", "PBEsol": "1.1e10, 3.2e10, 1.1e11, 2.1e11", "RPBE": "2.1e10, 5.5e10, 1.6e11, 2.9e11", "fastest_over_slowest": "2.1, 1.8, 1.5, 1.4"}}, "routes_in_r²SCAN+rVV10": {"barrier for hopping, in the easiest direction": "On the corrected potential the route has 2 moves, of 3.5 and 2.9 Å, and advances by (3.6, 5.2) Å.", "barrier for hopping, in any other direction": "On the corrected potential the route has 4 moves, of 3.1, 2.4, 2.4 and 3.1 Å, and advances by (7.3, -5.2) Å.", "barrier for exchange with a surface atom": "On the corrected potential the Sb atom that is pushed out ends 2.5 Å from where the adatom was."}, "sites_and_saddles_in_r²SCAN+rVV10": {"lowest site": {"nearest_neighbours_A": "1 W at 2.39, 2 W at 2.54, 1 Sb at 2.59", "height_over_the_clean_slab's_outermost_atom_A": 0.64, "most_displaced_atom_of_the_slab": "Sb, by 1.28 Å, with its neighbours 1 Ru at 2.59, 2 W at 2.79, 1 W at 2.81, 2 W at 3.19 Å", "adatom's_Bader_charge_e": -0.66, "adatom's_Hirshfeld_moment_muB": 0.0, "change_in_the_work_function_eV": -0.1, "atoms_around_the_adatom_A": "Ru 0.00 0.00 0.00; W -0.99 -1.40 -1.67; W -1.31 1.48 -1.60; W 1.83 -0.75 -1.60; Sb 1.49 2.11 -0.22; W 0.06 0.09 -3.79"}, "saddle of the hop in the easiest direction": {"energy_over_the_lowest_site_eV": 1.355, "place": "0.3 Å from a short bridge", "nearest_neighbours_A": "1 W at 2.23", "height_over_the_clean_slab's_outermost_atom_A": 0.84, "most_displaced_atom_of_the_slab": "Sb, by 0.34 Å", "adatom's_Bader_charge_e": -0.42, "adatom's_Hirshfeld_moment_muB": 0.0, "change_in_the_work_function_eV": -0.15, "adatom's_rough_share_of_the_motion_along_the_path": 0.92, "atoms_around_the_adatom_A": "Ru 0.00 0.00 0.00; W -0.42 1.16 -1.85; Sb 0.65 -1.95 -1.40; W 2.33 0.94 -1.84; W -2.20 -1.64 -1.83; W -3.12 0.93 -1.84; Sb -1.21 3.56 -0.62"}, "saddle of the hop in another direction": {"energy_over_the_lowest_site_eV": 1.379, "nearest_neighbours_A": "1 W at 2.30, 1 Sb at 2.54, 1 W at 2.56", "height_over_the_clean_slab's_outermost_atom_A": 0.59, "most_displaced_atom_of_the_slab": "Sb, by 1.84 Å, with its neighbours 1 Ru at 2.54, 1 W at 2.63, 1 W at 2.92, 1 W at 3.10 Å", "adatom's_Bader_charge_e": -0.53, "adatom's_Hirshfeld_moment_muB": 0.0, "change_in_the_work_function_eV": 0.04, "adatom's_rough_share_of_the_motion_along_the_path": 0.84, "atoms_around_the_adatom_A": "Ru 0.00 0.00 0.00; W 0.41 -1.56 -1.64; Sb -0.43 2.48 0.29; W 1.76 1.15 -1.47; W -2.26 -1.23 -1.59; W 3.06 -1.29 -1.60; W -3.06 1.36 -1.59; W -1.41 0.01 -3.71; W 1.27 0.03 -3.76"}, "saddle of the exchange": {"energy_over_the_lowest_site_eV": 0.138, "nearest_neighbours_A": "2 W at 2.46, 1 W at 2.47, 1 Sb at 2.58", "height_over_the_clean_slab's_outermost_atom_A": 0.4, "most_displaced_atom_of_the_slab": "Sb, by 1.64 Å, with its neighbours 1 Ru at 2.58, 1 W at 2.74, 2 W at 2.83 Å", "adatom's_Bader_charge_e": -0.65, "adatom's_Hirshfeld_moment_muB": 0.0, "change_in_the_work_function_eV": 0.02, "adatom's_rough_share_of_the_motion_along_the_path": 0.5, "atoms_around_the_adatom_A": "Ru 0.00 0.00 0.00; W -1.66 1.14 -1.40; W 1.63 -1.19 -1.40; W -1.18 -1.67 -1.39; Sb 1.48 2.09 0.26; W -0.09 -0.13 -3.53; W -0.04 3.79 -1.41; W 3.59 1.23 -1.41"}, "end of the exchange": {"energy_over_the_lowest_site_eV": -1.967, "nearest_neighbours_A": "2 W at 2.64, 2 W at 2.66, 1 Sb at 2.77, 2 W at 2.83, 1 W at 3.05, 1 W at 3.08, 1 W at 3.14, 1 W at 3.15", "height_over_the_clean_slab's_outermost_atom_A": -1.03, "most_displaced_atom_of_the_slab": "Sb, by 2.41 Å, with its neighbours 2 W at 2.73, 1 Ru at 2.77 Å", "place": "in the place of the atom that it pushed out", "adatom's_Bader_charge_e": -0.65, "adatom's_Hirshfeld_moment_muB": 0.0, "change_in_the_work_function_eV": 0.12, "atoms_around_the_adatom_A": "Ru 0.00 0.00 0.00; W 2.64 0.01 0.02; W 0.87 -2.50 0.02; W -0.95 -1.28 -2.13; W 0.89 1.32 -2.13; Sb -1.48 1.04 2.10; W -2.83 -0.07 0.01; W -0.87 2.69 0.01; W 1.78 -1.26 -2.13; W -1.82 1.28 -2.12; W -1.83 -2.56 0.00; W 1.80 2.58 0.00"}, "other site 1": {"energy_over_the_lowest_site_eV": 0.0, "nearest_neighbours_A": "1 W at 2.39, 1 W at 2.54, 1 W at 2.55, 1 Sb at 2.59", "height_over_the_clean_slab's_outermost_atom_A": 0.64, "most_displaced_atom_of_the_slab": "Sb, by 0.95 Å, with its neighbours 1 Ru at 2.59, 2 W at 2.79, 1 W at 2.81, 2 W at 3.19 Å", "adatom's_Bader_charge_e": -0.66, "adatom's_Hirshfeld_moment_muB": 0.0, "change_in_the_work_function_eV": -0.1, "atoms_around_the_adatom_A": "Ru 0.00 0.00 0.00; W -0.99 -1.39 -1.67; W 1.83 -0.75 -1.60; W -1.32 1.48 -1.60; Sb 1.49 2.11 -0.22; W 0.06 0.09 -3.79"}, "rearranged structure": {"energy_over_the_lowest_site_eV": -2.369, "nearest_neighbours_A": "1 W at 2.59, 1 W at 2.62, 1 W at 2.66, 1 W at 2.73, 1 W at 2.75, 1 Sb at 2.78, 1 W at 3.02, 1 W at 3.06", "height_over_the_clean_slab's_outermost_atom_A": -1.1, "most_displaced_atom_of_the_slab": "W, by 2.75 Å, with its neighbours 1 Ru at 2.66, 1 W at 2.66, 1 W at 2.68, 1 Sb at 2.70, 1 W at 2.72, 1 W at 2.73, 1 W at 2.77, 1 W at 3.09, 1 W at 3.11, 1 W at 3.12 Å", "adatom's_Bader_charge_e": -0.68, "adatom's_Hirshfeld_moment_muB": 0.0, "change_in_the_work_function_eV": 0.19, "atoms_around_the_adatom_A": "Ru 0.00 0.00 0.00; W 0.96 1.24 -2.06; W -0.94 -1.33 -2.06; W -2.65 0.05 0.15; W -0.89 2.58 0.09; W 0.87 -2.61 0.06; Sb 2.72 -0.08 0.57; W -1.80 1.25 -2.08; W 1.83 -1.35 -2.05; W -1.86 -2.56 0.11; W 1.84 2.60 0.08"}}, "clean_surface": {"work_function_eV": {"r²SCAN+rVV10": 4.42, "PBEsol": 4.39, "RPBE": 4.19}}, "free_atom": {"moment_muB": {"r²SCAN+rVV10": 4.0, "PBEsol": 4.0, "RPBE": 4.0}}, "notes_on_the_results": {"doubts": ["The search met a structure in which the atom has gone beneath the surface, or displaced or reacted with its atoms, and which is 2.37 eV lower in r²SCAN+rVV10. So any barriers are those of a metastable adatom, and the barrier to that structure, which wasn't calculated, may be lower.", "At the lowest site one of the slab's atoms has moved by 1.3 Å, so the adatom is partly embedded or the surface has buckled under it."]}, "run_times": ["r²SCAN+rVV10 relaxation of a bulk metal in the DFT code (1 atoms): 9 s on 8 vCPUs (AMD EPYC).", "r²SCAN+rVV10 relaxation of a clean slab (64 atoms): 463 s on 16 vCPUs (AMD EPYC).", "search for sites and paths on the learned potential PET-MAD-S v1.6.0 (65 atoms): 1,010 s on 8 vCPUs (AMD EPYC).", "r²SCAN+rVV10 single points that steer the search in the DFT code, 17 runs (65 atoms): 133 to 833 s each on 16 vCPUs (AMD EPYC, AMD EPYC 9755, Intel Xeon, Intel Xeon 6975P-C, Intel Xeon Platinum 8488C).", "search for sites and paths on the learned potential PET-OMAD-S v1.0.0, corrected to the DFT points so far, 12 runs (65 atoms): 186 to 934 s each on 16 vCPUs (AMD EPYC, Intel Xeon).", "search for sites and paths on the learned potential PET-OMAD-S v1.0.0, corrected to the DFT points so far (65 atoms): 937 s on 8 vCPUs (AMD EPYC).", "r²SCAN+rVV10 points that settle a minimum, and its search for lower states, in the DFT code, 6 runs (65 atoms): 638 to 1,980 s each on 16 vCPUs (AMD EPYC, AMD EPYC 9755, Intel Xeon).", "r²SCAN+rVV10 points that settle a saddle, and its search for lower states, in the DFT code, 9 runs (65 atoms): 638 to 3,414 s each on 16 vCPUs (AMD EPYC, AMD EPYC 9755, Intel Xeon, Intel Xeon 6975P-C).", "r²SCAN+rVV10 single point of a clean slab, with the search for lower states, in the DFT code (64 atoms): 1,216 s on 16 vCPUs (AMD EPYC 9755).", "r²SCAN+rVV10 states of a free atom in the DFT code (1 atoms): 40 s on 8 vCPUs (AMD EPYC).", "r²SCAN+rVV10 single points for the adatom's vibrations in the DFT code, 3 runs (65 atoms): 192 to 345 s each on 16 vCPUs (AMD EPYC, AMD EPYC 9755, Intel Xeon).", "PBEsol relaxation of a bulk metal in the DFT code (1 atoms): 8 s on 8 vCPUs (AMD EPYC).", "PBEsol relaxation of a clean slab, 2 runs (64 atoms): 60 to 318 s each on 16 vCPUs (AMD EPYC 9755, Intel Xeon).", "PBEsol single point of a clean slab, with the search for lower states, in the DFT code (64 atoms): 196 s on 16 vCPUs (AMD EPYC).", "PBEsol states of a free atom in the DFT code (1 atoms): 14 s on 8 vCPUs (AMD EPYC).", "PBEsol points that settle a saddle, and its search for lower states, in the DFT code, 3 runs (65 atoms): 307 to 515 s each on 16 vCPUs (AMD EPYC, Intel Xeon).", "PBEsol points that settle a minimum, and its search for lower states, in the DFT code, 2 runs (65 atoms): 418 to 1,106 s each on 16 vCPUs (Intel Xeon, Intel Xeon 6975P-C).", "RPBE relaxation of a bulk metal in the DFT code (1 atoms): 7 s on 8 vCPUs (AMD EPYC).", "RPBE relaxation of a clean slab, 2 runs (64 atoms): 36 to 433 s each on 16 vCPUs (AMD EPYC, Intel Xeon).", "RPBE single point of a clean slab, with the search for lower states, in the DFT code (64 atoms): 235 s on 16 vCPUs (AMD EPYC).", "RPBE states of a free atom in the DFT code (1 atoms): 16 s on 8 vCPUs (AMD EPYC).", "RPBE points that settle a saddle, and its search for lower states, in the DFT code, 3 runs (65 atoms): 618 to 1,040 s each on 16 vCPUs (AMD EPYC, Intel Xeon, Intel Xeon Platinum 8488C).", "RPBE points that settle a minimum, and its search for lower states, in the DFT code, 2 runs (65 atoms): 338 to 1,042 s each on 16 vCPUs (AMD EPYC, Intel Xeon).", "r²SCAN+rVV10 points that settle a minimum, and its search for lower states, in the DFT code (65 atoms): 64 s on one H100.", "r²SCAN+rVV10 single points for the adatom's vibrations in the DFT code, 2 runs (65 atoms): 20 to 28 s each on one H100.", "PBEsol points that settle a saddle, and its search for lower states, in the DFT code, 2 runs (65 atoms): 34 to 40 s each on one H100.", "RPBE points that settle a saddle, and its search for lower states, in the DFT code, 2 runs (65 atoms): 45 to 52 s each on one H100."]}